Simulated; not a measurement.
{"step": "Al(N(CH3)2)(Cp)* → Al(N(CH3)2)* + (Cp)*", "abbreviations": {"Cp": "cyclopentadienyl, C5H5"}, "face": "RuAl(100)", "about": "Part of a network of reactions for the thermal atomic layer deposition of RuAl on itself. The slab was cut from the crystal at rev-vdW-DF2's lattice (a = 2.993 Å), and is 8.8 Å thick, with its lowest 57% of atoms held and Al outermost. In rev-vdW-DF2 it had the lowest surface energy of 8 endings of 5 low-index faces that aren't polar, each in its smallest cell, at chemical potentials midway between those of the film's equilibria with its two neighbouring solids. In rev-vdW-DF2's tests of this slab with Cl, CO and an adatom, a finer k-mesh than the energies' moved an energy of adsorption by up to 0.02 eV (0.9%), a wider cell (where the site was the same) by 0.02 eV (0.9%), and more held layers by 0.02 eV (1.2%), where the percentages are of those energies' mean size.", "method": "Plane-wave PAW DFT in our DFT code. rev-vdW-DF2 made the structures and vibrations, from starts that learned potentials proposed, and r²SCAN+rVV10, optB88-vdW and RPBE are single points on those structures. optB88-vdW is close kin to rev-vdW-DF2, so their agreement shows little, and RPBE has no dispersion, so it binds large fragments too weakly. A star marks what is adsorbed. Each fragment is alone in its cell on a clean face, where a film that grows is crowded and rough. Energies are electronic, with no zero-point energy unless they say so. The slab is Al48Ru36, with its lowest 48 atoms held, in a cell of 1.07 nm² by 25 Å, with a dipole correction. Its k-mesh is 2×2 shifted for structures and 3×3 for energies, which are extrapolated from a Gaussian smearing of 0.2 eV. Each energy had a search for lower electronic states. rev-vdW-DF2's also tested for a magnet, and the other methods have spin only where it found one. Wavenumbers are with the slab held still, so by the reduced mass the stretch of a bond to one of its atoms is too low, by up to about half where that atom is much the lighter. Reactants and products are each at their lowest found, and apart, from runs that aren't among those timed here. Atoms count as bonded within 1.22 times the sum of their covalent radii plus 0.1 Å, and hollows of different stacking aren't told apart.", "search": "The learned potential PET-MAD began 32 scans, and refined the lowest, which it also tried at 24 other places. Another learned potential climbed from 32 copies of the lowest tops. DFT tried 3 of the lowest paths, and a lower one may exist. Moves between sites and conformers are taken to be faster than the step. One calculator jumped between all these structures, which is the likely cause of any warning on its trajectory's energy.", "known_errors": ["Against 15 barriers of small molecules on Ru, Rh, Ir and NiAl, derived from measurements (three are those of functionals that match molecular beams, one of them RPBE), the mean absolute error was 0.41 eV (46% of the mean size) in rev-vdW-DF2, 0.50 (55%) in r²SCAN+rVV10, 0.35 (39%) in optB88-vdW and 0.16 (18%) in RPBE. On average rev-vdW-DF2 put the 7 from the gas 0.56 eV (77%) too low, the 5 splittings on the surface 0.29 eV (31%) too low and the 3 recombinations 0.28 eV (22%) too high. In rev-vdW-DF2, 29 differences between them of over 0.2 eV (0.87 on average) were 58% off, and 86% had the right sign. So rev-vdW-DF2 missed our pass mark (0.2 eV and 25%, with differences under 50% off and 85% right in sign). RPBE met it. Trends between faces are barely tested. No measured case had a halogen, a precursor or a large ligand, or was on Mo or a silicide.", "In all 26 whole reactions that were checked against tabulated enthalpies (of metal halides, carbonyls and RuO₄), all four methods put the way from the gaseous precursor to the film too far uphill, by a mean 1.6 to 1.9 eV a molecule (47% to 57% of the mean size). Their spread doesn't show this error, and how it's shared among the steps is unknown.", "A random 162 steps were searched again on PET-MAD alone, about three times as hard and from another seed. In rev-vdW-DF2 its top was over 0.1 eV lower (about 14% of a typical barrier) in 24, and that much higher in 11. Only 10 of the lower ones were converged saddles that lead to the products, and those were at most 0.5 eV lower.", "As a test of the program alone, VASP made r²SCAN+rVV10 single points on the same structures for 1099 steps of smaller fragments without spin. Its barriers differed from our DFT code's by a mean 0.004 eV (0.6% of their mean size), and by at most 0.03."], "outcome": "The top is a saddle that was converged on DFT's forces, with a negative curvature along its mode. DFT relaxations from its two sides gave the structures before and after it. Those could stop at 0.05 eV/Å, so either may be a shelf and no true minimum.", "top_above_the_reactants_eV": {"rev-vdW-DF2": 0.46, "r²SCAN+rVV10": 0.64, "optB88-vdW": 0.49, "RPBE": 0.54, "range": "0.18 eV, 34% of their mean size (0.18 eV without RPBE)"}, "reaction_energy_eV": {"rev-vdW-DF2": 0.08, "r²SCAN+rVV10": 0.41, "optB88-vdW": 0.11, "RPBE": -0.01, "range": "0.42 eV, 275% of their mean size (0.33 eV without RPBE)", "signs": "too near zero to tell"}, "rates": {"about": "By transition-state theory, at kT/h over the highest in free energy of the top and the two sides, with no tunnelling, diffusion or count of equivalent paths. Where two fragments meet, a constant is per site, and is to be multiplied by both coverages. The adsorbate's atoms vibrate harmonically on a rigid slab, with imaginary modes and those under 50 cm⁻¹ raised to that, which understates the entropy of what is loosely bound.", "°C": [200, 300, 400], "forward": {"rev-vdW-DF2_zero_point_change_to_the_top_eV": -0.05, "rev-vdW-DF2_prefactor_over_the_top_at_300_°C_per_s": "2.7e+12", "log10_rate_constant_per_s": {"rev-vdW-DF2": [8.1, 8.9, 9.5], "r²SCAN+rVV10": [6.1, 7.3, 8.1], "optB88-vdW": [7.8, 8.6, 9.2], "RPBE": [7.3, 8.2, 8.9], "range": [2.0, 1.6, 1.4], "range_without_RPBE": [2.0, 1.6, 1.4]}}, "backward": {"rev-vdW-DF2_zero_point_change_to_the_top_eV": -0.01, "rev-vdW-DF2_prefactor_over_the_top_at_300_°C_per_s": "4.5e+11", "log10_rate_constant_per_s": {"rev-vdW-DF2": [7.7, 8.4, 8.9], "r²SCAN+rVV10": [9.3, 9.7, 10.0], "optB88-vdW": [7.7, 8.4, 8.9], "RPBE": [6.0, 6.9, 7.6], "range": [3.3, 2.8, 2.4], "range_without_RPBE": [1.6, 1.3, 1.1]}}}, "in_rev-vdW-DF2": {"apart": {"Al(N(CH3)2)(Cp)*": "Al to 4 Al and 1 Ru; N to 1 Al", "Al(N(CH3)2)*": "Al to 4 Al; N to 1 Al", "(Cp)*": "C to 1 Al"}, "along_the_path": {"before": {"eV_against_the_top_on_the_structures_mesh": -0.48, "parting_Al1–C15_Å": 2.21, "bonded": "Al to 4 Al and 1 Ru; N to 1 Al"}, "top": {"eV_against_the_top_on_the_structures_mesh": 0.0, "parting_Al1–C15_Å": 2.51, "bonded": "Al to 4 Al and 1 Ru; N to 1 Al; C to 1 Al"}, "after": {"eV_against_the_top_on_the_structures_mesh": -0.09, "parting_Al1–C15_Å": 3.39, "bonded": "Al to 3 Al and 1 Ru; N to 1 Al; C to 1 Al"}}, "at_the_top": {"bonds_to_the_slab_Å": {"Al1–Al(s)": [2.59, 2.71, 2.78, 2.88], "Al1–Ru(s)": [2.67], "N6–Al(s)": [2.03], "C11–Al(s)": [2.42]}, "own_bonds_Å": {"Al1–N6": 2.0, "C2–N6": 1.47, "N6–C7": 1.48, "C11–C13": 1.42, "Al1–C15": 2.51, "C13–C15": 1.43, "C15–C17": 1.44, "C11–C19": 1.44, "C17–C19": 1.39}, "bader_charge_e": -0.85, "bader_charges_e": {"Al1": 0.87, "C2": 0.3, "N6": -1.5, "C7": 0.29, "C11": -0.31, "C13": -0.13, "C15": -0.28, "C17": -0.07, "C19": -0.1}, "work_function_eV": {"clean": 3.36, "with_it": 3.32}, "d_band_centre_of_the_bonded_atoms_when_clean_eV": -1.24, "largest_move_of_a_slab_atom_Å": 0.26, "wavenumbers_cm-1": "57i 59 87 102 108 131 157 171 180 193 210 220 247 268 285 338 418 492 573 575 649 681 723 774 814 838 855 898 976 982 1020 1030 1042 1071 1096 1101 1130 1204 1220 1328 1333 1376 1390 1403 1414 1425 1430 1433 1448 2862 2867 2914 2928 3001 3005 3039 3051 3086 3121 3124", "structure_Å": "Al1 0.00 0.00 1.67; C2 -2.05 -1.86 2.88; H3 -3.13 -2.11 2.92; H4 -1.68 -1.83 3.92; H5 -1.55 -2.67 2.34; N6 -1.84 -0.58 2.20; C7 -2.57 0.46 2.95; H8 -2.25 0.49 4.01; H9 -2.39 1.45 2.50; H10 -3.66 0.26 2.92; C11 2.69 -3.40 2.48; H12 3.02 -4.44 2.51; C13 1.34 -2.99 2.70; H14 0.49 -3.66 2.75; C15 1.34 -1.61 3.05; H16 0.55 -1.15 3.66; C17 2.71 -1.17 3.08; H18 3.05 -0.17 3.34; C19 3.52 -2.26 2.75; H20 4.61 -2.26 2.73; Ru(s) 0.01 -0.17 -1.00; Al(s) 0.49 -2.33 0.04; Al(s) -0.35 2.06 0.15; Al(s) 2.20 0.29 0.00; Al(s) -2.19 -0.62 0.20; Al(s) 2.91 -3.82 0.11"}}, "run_times": ["a search for a fragment's poses with the learned potential PET-MAD (104 atoms): 627 s on 16 vCPUs (AMD EPYC).", "a search for a step's saddles with the learned potential PET-MAD (104 atoms): 1,099 s on 16 vCPUs (AMD EPYC).", "rev-vdW-DF2 search for a saddle and its ends in our DFT code, with the learned potential PET-MAD choosing the steps, 2 runs (104 atoms): 434 to 3,322 s each on 16 vCPUs (AMD EPYC, Intel Xeon).", "rev-vdW-DF2 relaxation of a slab in our DFT code (84 atoms): 28 s on 16 vCPUs (AMD EPYC).", "rev-vdW-DF2 single point on a slab in our DFT code, with a search for lower electronic states, 3 runs (84 to 104 atoms): 19 to 291 s each on 16 vCPUs (AMD EPYC, Intel Xeon).", "r²SCAN+rVV10 single point on a slab in our DFT code, with a search for lower electronic states, 2 runs (84 to 104 atoms): 89 to 116 s each on 16 vCPUs (AMD EPYC).", "optB88-vdW single point on a slab in our DFT code, with a search for lower electronic states, 2 runs (84 to 104 atoms): 42 to 48 s each on 16 vCPUs (AMD EPYC).", "RPBE single point on a slab in our DFT code, with a search for lower electronic states, 2 runs (84 to 104 atoms): 21 to 26 s each on 16 vCPUs (AMD EPYC).", "searches for saddles and their ends with a learned potential, and not DFT (104 atoms): 38 s on one shared H100.", "rev-vdW-DF2 force constants of an adsorbate by finite differences in our DFT code, 4 runs (104 atoms): 432 to 856 s each on 16 vCPUs (AMD EPYC, Intel Xeon)."]}